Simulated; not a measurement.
{"material": "A free film of anatase (I4₁/amd) TiO2 with (001) faces, 6 layers of cations thick, in a 2×2 cell, at its crystal's own lattice, with 1 × (O replaced by 2 Cl) on each face of the cell", "series": ["A free film of anatase (I4₁/amd) TiO2 with (001) faces, 6 layers of cations thick, in a 2×2 cell, at its crystal's own lattice, with both faces ended alike. What changes is the ending."], "method": "Plane-wave PAW DFT in VASP 6.6.1, with static nuclei and a 600 eV cutoff, on a neutral periodic film of Ti24O46Cl4 with 14 Å of vacuum and a dipole correction. It was cut from the crystal's r²SCAN+rVV10 structure (indexed on a cell of 3.775, 3.775 and 9.530 Å at 90.0°, 90.0° and 90.0°), with a face of 7.549 × 7.549 Å at 90.0°. Energies are on a 1×2 k-mesh that is shifted off Γ. Levels are on a 2×2 one with Γ, which can miss a band's edge, and so are HSE06's energies, as differences from r²SCAN+rVV10's. One-shot HSE06 is HSE06's energy and levels on r²SCAN+rVV10's orbitals, without self-consistency. There is no vibrational energy, substrate or electrode. The learned potential PET-MAD, with an electrostatic term of ours, relaxed 429 arrangements of a face on 1 cut of the crystal, with the inside held, and then 39 whole films. With its steps, r²SCAN+rVV10 relaxed 1 structure. No larger cell was searched, and no other phase unless the film fell into it. Its cations were cut only as they can be in the face's smallest cell. Every atom was free, with no symmetry. The other functionals' values are single points on that structure and on its crystal's. By our own marks, a film keeps its phase if at most a twentieth of its middle layers' bonds break, as few are new, and as vectors they lie within 0.35 Å of the crystal's on average. A bond that moves by over 1.2 Å counts as broken.", "known_errors": ["We have no measured energy for this sort of ending.", "The crystals' ionisation energies in HSE06, one-shot or self-consistent, against 9 from photoemission on oxides and GaN: 7% off on average (our mark is 10%), and 3 are too large in size; the changes between them are 71% off (mark 50%), and 24 of 27 go the right way. This missed our marks.", "A search with twice the effort, from another seed, found a lower form, by over 0.02 J/m², in 3 of 34 films with an ending or moved ions that keep their phase. The largest gain was 0.09 J/m², or 8% of their mean surface energy.", "The records give the forms so found, but a film with no such start may have missed as much.", "In PBEsol, Quantum ESPRESSO's energies for each area differ from VASP's by 1.1% on average, in 82 of our bare films.", "On average over the 83 of our bare TiO2 films that had both, one-shot HSE06 differs from self-consistent HSE06 by 1.2% in the energy for each area, -0.04 eV (-0.4%) in the ionisation energy and +0.40 eV (+10.1%) in the gap.", "All these functionals put the anatase, brookite and α-PbO₂-type crystals under rutile, but calorimetry has the first two 27 and 7 meV per cation over it (Ranade et al., 2002), so comparisons of TiO2's phases are biased against rutile."], "thickness_at_the_crystal's_density_nm": 1.43, "r²SCAN+rVV10_phase": "Of the 72 bonds that its middle has as cut, it has broken 0, and it has made 0 new. As vectors they lie 0.05 Å from the crystal's. The coordination there is 6.0. So it keeps its phase.", "energies": {"about": "The film's energy over that of its crystal and the gases, for the area of its two faces, so it's their mean. The cell takes up 4 HCl and gives off 2 H2O, as free molecules at 0 K.", "surface_energy_J_per_m2": {"r²SCAN+rVV10": 0.832, "r²SCAN": 0.699, "PBEsol": 0.644, "LDA": 0.792, "one-shot HSE06": 0.621, "spread_as_percent_of_the_main_value": 25}, "the_compound's_usual_phase": "rutile (P4₂/mnm)", "the_film's_energy_over_that_phase's_crystal_and_the_gases_meV_per_cation": {"r²SCAN+rVV10": 242.3, "r²SCAN": 164.7, "PBEsol": 127.4, "LDA": 199.0, "one-shot HSE06": 93.7}, "its_own_crystal's_part_of_that_meV_per_cation": {"r²SCAN+rVV10": -4.3, "r²SCAN": -42.5, "PBEsol": -63.4, "LDA": -35.8, "one-shot HSE06": -90.5}, "coverage": "1.75 × (O replaced by 2 Cl) per nm²", "energy_of_the_change_from_the_bare_film_eV": {"for": "each (O replaced by 2 Cl)", "r²SCAN+rVV10": -1.876, "r²SCAN": -1.702, "PBEsol": -1.622, "LDA": -1.906, "one-shot HSE06": -1.648, "methods_agree_on_the_sign": "yes"}}, "r²SCAN+rVV10_stress": {"about": "The film's stress beyond its crystal's, as the mean of its two faces. It's positive where a face would shrink, and x is along the cell's first axis.", "surface_stress_N_per_m": {"xx": -0.82, "yy": 2.53, "xy": 0.0}}, "levels_eV": {"the_top's_vacuum_over_the_bottom's": {"r²SCAN+rVV10": 0.0, "r²SCAN": 0.0, "PBEsol": 0.0, "LDA": 0.0}, "about_the_edges": "Against the vacuum beside each face. The film's own edges are its last filled and first empty levels, wherever in the film they lie. The crystal's edges are those of the bulk, placed by the mean potential at the middle layers' cations, so they leave out surface states and confinement.", "the_film's_own_edges": {"r²SCAN+rVV10": {"top": {"ionisation_energy": 7.48, "electron_affinity": 5.94}, "bottom": {"ionisation_energy": 7.47, "electron_affinity": 5.94}, "gap": 1.54}, "one-shot HSE06": {"top": {"ionisation_energy": 8.15, "electron_affinity": 5.11}, "bottom": {"ionisation_energy": 8.15, "electron_affinity": 5.11}, "gap": 3.04}}, "the_crystal's_edges": {"r²SCAN+rVV10": {"top": {"ionisation_energy": 8.55, "electron_affinity": 6.0}, "bottom": {"ionisation_energy": 8.55, "electron_affinity": 6.0}, "gap": 2.55}, "one-shot HSE06": {"top": {"ionisation_energy": 9.24, "electron_affinity": 5.19}, "bottom": {"ionisation_energy": 9.24, "electron_affinity": 5.18}, "gap": 4.06}}, "change_in_the_crystal's_ionisation_energy_from_the_bare_film_as_the_faces'_mean": {"r²SCAN+rVV10": 1.33, "one-shot HSE06": 1.33, "methods_agree_on_the_sign": "yes"}}, "r²SCAN+rVV10_structure": {"about": "Coordinations are Hoppe's effective ones, with their weighted bond lengths. An anion's charge is Bader's, with its hydrogens'. A face's anions are those down to 1.2 Å under its outer layer of cations.", "space_group_within_0.05_A": "P2", "its_cut_leaves_two_like_faces": true, "the_crystal": {"coordination": 6.0, "bond_A": 1.945, "bader_charge_e": 2.36, "anions": ["16 O on 3 cations at 1.95 Å, -1.18 e"]}, "layers_of_cations_from_the_top": {"coordination": [4.5, 5.9, 6.0, 6.0, 5.9, 4.5], "bond_A": [1.93, 1.941, 1.945, 1.945, 1.941, 1.93], "bader_charge_e": [2.27, 2.36, 2.36, 2.36, 2.36, 2.27]}, "spacings_between_them_A": [2.355, 2.384, 2.382, 2.384, 2.355], "their_changes_from_the_crystal's_percent": [-1.2, 0.1, 0.0, 0.1, -1.1], "each_face's_anions_and_any_foreign_ones_inside": {"top": ["1 Cl on 1 cation at 2.24 Å, -0.57 e", "1 Cl on 2 cations at 2.47 Å, -0.63 e", "3 O on 2 cations at 1.88 Å, -1.06 e", "4 O on 3 cations at 1.95 Å, -1.19 e"], "bottom": ["1 Cl on 1 cation at 2.24 Å, -0.57 e", "1 Cl on 2 cations at 2.47 Å, -0.63 e", "3 O on 2 cations at 1.88 Å, -1.06 e", "4 O on 3 cations at 1.95 Å, -1.19 e"]}, "cell_A": [[7.549, 0.0, 0.0], [0.0, 7.549, 0.0], [0.0, 0.0, 30.9]], "fractional_positions": {"Cl": "0.2510 0.5157 0.7738; 0.7505 0.2450 0.7326; 0.0002 0.2453 0.2674; 0.4975 0.5157 0.2262", "O": "0.7500 0.7534 0.7078; 0.2502 0.2412 0.7061; 0.2506 0.7684 0.7014; 0.9987 0.4933 0.6816; 0.5021 0.4928 0.6815; 0.9940 0.0108 0.6774; 0.5067 0.0114 0.6774; 0.7503 0.5132 0.6304; 0.2504 0.4888 0.6294; 0.7503 0.9797 0.6266; 0.2504 0.9992 0.6256; 0.9895 0.2497 0.6028; 0.4940 0.7469 0.6027; 0.0067 0.7470 0.6027; 0.5112 0.2498 0.6026; 0.0029 0.4984 0.5522; 0.4975 0.4983 0.5520; 0.5016 0.9990 0.5508; 0.9989 0.9989 0.5508; 0.2502 0.2490 0.5259; 0.7504 0.7451 0.5258; 0.2500 0.7481 0.5254; 0.7502 0.2524 0.5253; 0.0002 0.2526 0.4747; 0.5004 0.7483 0.4746; 0.0000 0.7450 0.4742; 0.5002 0.2490 0.4741; 0.2488 0.9990 0.4492; 0.7517 0.9990 0.4492; 0.2530 0.4984 0.4481; 0.7473 0.4985 0.4479; 0.2395 0.2499 0.3975; 0.7439 0.7471 0.3973; 0.2565 0.7470 0.3973; 0.7611 0.2498 0.3972; 0.5003 0.9993 0.3744; 0.0003 0.9799 0.3734; 0.5001 0.4890 0.3706; 0.0002 0.5132 0.3696; 0.2440 0.0116 0.3227; 0.7567 0.0111 0.3226; 0.2485 0.4930 0.3185; 0.7519 0.4936 0.3184; 0.5002 0.7687 0.2986; 0.5006 0.2414 0.2940; 0.0006 0.7537 0.2922", "Ti": "0.2505 0.4717 0.7021; 0.7503 0.5237 0.6897; 0.2504 0.9874 0.6882; 0.7502 0.9764 0.6876; 0.0109 0.4995 0.6177; 0.4899 0.4993 0.6175; 0.0021 0.0001 0.6139; 0.4987 0.0003 0.6138; 0.5000 0.7456 0.5387; 0.9993 0.2517 0.5387; 0.0004 0.7456 0.5386; 0.5011 0.2514 0.5383; 0.2493 0.2514 0.4617; 0.7500 0.7456 0.4614; 0.7511 0.2518 0.4614; 0.2504 0.7457 0.4614; 0.2520 0.0004 0.3862; 0.7486 0.0001 0.3862; 0.2606 0.4994 0.3825; 0.7396 0.4996 0.3824; 0.0004 0.9766 0.3124; 0.5003 0.9877 0.3118; 0.0003 0.5239 0.3103; 0.4999 0.4720 0.2979"}}, "run_times": ["a crystal's r²SCAN+rVV10 relaxation in VASP, with steps from PET-MAD, 2 runs (6 atoms): 218 to 370 s each on 8 vCPUs (AMD EPYC, Intel Xeon).", "a search of the faces with the learned potential PET-MAD, 5 runs (18 to 74 atoms): 114 to 303 s each on 16 vCPUs (AMD EPYC, Intel Xeon).", "a film's r²SCAN+rVV10 relaxation in VASP, with steps from PET-MAD (18 atoms): 314 s on 8 vCPUs (AMD EPYC).", "a film's r²SCAN+rVV10 relaxation in VASP, with steps from PET-MAD (74 atoms): 1,772 s on 16 vCPUs (Intel Xeon).", "relaxations with the learned potential PET-MAD (74 atoms): 46 s on 8 vCPUs (Intel Xeon).", "a film's single points in VASP, in r²SCAN+rVV10, r²SCAN, PBEsol and the LDA, with Bader's charges by critic2 (74 atoms): 2,582 s on 16 vCPUs (AMD EPYC).", "a film's one-shot HSE06 single point in VASP, after one in r²SCAN+rVV10 (74 atoms): 2,779 s on 32 vCPUs (AMD EPYC).", "a crystal's single points in VASP, in r²SCAN+rVV10, r²SCAN, PBEsol and the LDA, with Bader's charges by critic2, 4 runs (6 to 24 atoms): 78 to 479 s each on 8 vCPUs (AMD EPYC).", "a crystal's one-shot HSE06 single point in VASP, after one in r²SCAN+rVV10 (24 atoms): 343 s on 16 vCPUs (AMD EPYC).", "a crystal's one-shot HSE06 single point in VASP, after one in r²SCAN+rVV10, 3 runs (6 atoms): 133 to 351 s each on 8 vCPUs (AMD EPYC).", "a film's single points in VASP, in r²SCAN+rVV10, r²SCAN, PBEsol and the LDA, with Bader's charges by critic2 (18 atoms): 399 s on 8 vCPUs (AMD EPYC).", "a film's one-shot HSE06 single point in VASP, after one in r²SCAN+rVV10 (18 atoms): 326 s on 16 vCPUs (AMD EPYC).", "a film's HSE06 single point in VASP, after one in r²SCAN+rVV10 (18 atoms): 4,119 s on 32 vCPUs (AMD EPYC).", "a crystal's HSE06 single point in VASP, after one in r²SCAN+rVV10 (6 atoms): 1,873 s on 16 vCPUs (AMD EPYC).", "a molecule's r²SCAN+rVV10 relaxation in VASP, and its single points in the other functionals, 2 runs (2 to 3 atoms): 239 to 457 s each on 16 vCPUs (AMD EPYC)."]}